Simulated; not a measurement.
{"property": "adsorption energy", "adsorbate": "TiF4", "adsorbate_name": "titanium tetrafluoride", "adsorbate_formula": "F4Ti", "surface": "Ir(111), with a quarter layer of O in fcc hollows (2×2)", "series": ["Adsorption of compounds of Ti on Ir(111), with a quarter layer of O in fcc hollows (2×2), changing the ligands", "Adsorption of the compounds MF4 on Ir(111), with a quarter layer of O in fcc hollows (2×2), changing the central atom M"], "definition": "The energy of the slab with one adsorbate, less those of the relaxed clean slab and the free adsorbate, so that a negative one means binding. It has no zero-point, thermal or spin–orbit term.", "method": "Plane-wave PAW DFT, with a dipole correction and Gaussian smearing of 0.2 eV, extrapolated to none. r²SCAN+rVV10 relaxed the slabs at a cutoff of 570 eV with a shifted 2×2 mesh, and their energies are single points with a shifted 3×3 mesh. rev-vdW-DF2 and vdW-DF2 each relaxed the lowest structure and its references again, with no search of its own (so a looser form may be lower in it) and with the slab scaled to its own lattice, at 510 eV (570 for vdW-DF2). The free adsorbate is in a box, at Γ with 0.01 eV of smearing. The DFT code's cutoffs are the middle of a smooth edge, and its single points have its search for lower electronic states. The slab's runs have no spin, and that with the adsorbate was tested for a magnetic state.", "slab": "The slab was cut from the bulk crystal, with 4 atomic layers. The lowest 2 are held at the bulk's places. Its cell has 64 Ir and 4 O, and one adsorbate on one side, which is 0.98 per nm².", "search": "The learned potential PET-MAD with D3 and another learned potential proposed poses from 208 starts and 48 further moves. DFT took a few steps in 10 trials, and went on to relax 5. The search was for the whole molecule, and didn't look for its reactions, whose products may lie much lower. Starts were put in contact, so a barrier may lie between the gas and a structure here.", "known_errors": "This sort of face wasn't checked against measurements. On others r²SCAN+rVV10 mostly bound small adsorbates too strongly, with mean errors of 23% for atoms, radicals and CO on bare metals, 31% for other molecules there and 41% on bare conducting compounds. Against the RPA on its own structures, on Cu, Ru, Mo and TiN, r²SCAN+rVV10 bound molecules more strongly by 0.42 eV on average (44%, in 38 cases), and atoms and radicals by 0.45 eV (12%, in 17). rev-vdW-DF2 did so by 21% and 13%. In 70 random cases, two searches that were at least as thorough as this one differed by over 0.05 eV in five (by up to 1.2 eV, or about 50%), and in a sixth only one of them found a minimum with the molecule whole. So a lower structure is missed in a few per cent or more. In 25 cases, 1.3 to 2 times the area moved the energy by 0.02 eV on average (1%), and 0.19 at most. On ten metallic faces two more held layers moved CO's and O's energies by 0.06 eV on average (2%), and by 0.13 at most. ", "doubts": ["Some of these results are doubtful; see the notes after them."], "adsorption_energy_eV": {"r²SCAN+rVV10": -0.85, "rev-vdW-DF2": -0.42, "vdW-DF2": -0.29}, "agreement": "The 3 functionals agree on the sign. They span 0.56 eV, or 66% of r²SCAN+rVV10's value.", "in_r²SCAN+rVV10": {"geometry": {"about": "A bond here is a distance within 0.4 Å of the sum of two covalent radii, or 0.3 Å with H.", "binding": "Its Ti is bonded to 1 O of the surface; 2 of its F are each bonded to 1 Ir of the surface. Within the slab 2 Ir–O bonds opened.", "bonds_to_the_surface": {"adsorbate Ti (which had bonds to 4 F) to surface O (which had bonds to 3 Ir)": {"ang": [1.77], "bond_index_ICOBI": [1.14]}, "adsorbate F (which had bonds to 1 Ti) to surface Ir": {"ang": [2.06], "bond_index_ICOBI": [0.28]}, "adsorbate F (which had bonds to 1 Ti) to surface Ir (which had 1 O among its neighbours)": {"ang": [2.14], "bond_index_ICOBI": [0.21]}}, "height_of_its_lowest_F_over_the_outermost_O_ang": 0.62, "its_most_changed_bonds_free_and_adsorbed_ang": {"Ti–F": [[1.748, 2.078], [1.748, 1.934], [1.748, 1.779], [1.748, 1.755]]}, "largest_move_in_the_slab_but_for_H_ang": {"O": 2.01}, "shortest_distance_to_its_periodic_images_ang": 8.11}, "parts_of_the_energy_eV": {"straining_the_slab": 1.95, "straining_the_adsorbate": 3.18, "joining_the_two_in_those_shapes": -5.98}, "rVV10's_term_within_the_whole_eV": -0.41, "bader_charges_e": {"net_on_the_adsorbate's_atoms": -0.22, "at_its_closest_bonds_before_and_after": {"adsorbate Ti (which had bonds to 4 F)": [2.42, 2.37], "surface O (which had bonds to 3 Ir)": [-0.83, -0.95], "surface Ir": [-0.06, 0.23], "adsorbate F (which had bonds to 1 Ti)": [-0.61, -0.67]}}, "dipole_of_the_free_adsorbate_debye": 0.0, "work_function_clean_and_covered_eV": [5.76, 6.68], "d_band_centre_of_the_clean_site_from_the_fermi_level_eV": {"Ir": -2.27}, "vibrations": {"about": "Harmonic and unscaled. The slab is fixed but for atoms bonded to the adsorbate (unless 6.5 or more times as heavy as their partner), so some modes are partly the slab's. The zero-point change is with all of it fixed. The adsorbed list has only modes with over 12% of their kinetic energy on the adsorbate, so it may lack the Ti–O stretching against the surface, in which mostly the slab's lighter atom moves. Modes against the surface are rough, and those under 100 cm⁻¹ aren't listed.", "free_per_cm": [801, 798, 798, 707, 214, 213, 213, 188, 188], "adsorbed_per_cm": [775, 742, 695, 520, 442, 404, 335, 312, 274, 254, 227, 194, 150, 142], "change_of_zero_point_energy_on_adsorption_eV": 0.03}, "other_relaxed_structures": [{"binding": "Its Ti is bonded to 1 O of the surface; 1 of its F is bonded to 1 Ir of the surface.", "closest_bonds": ["adsorbate Ti (which had bonds to 4 F) to surface O (which had bonds to 3 Ir), 2.07 Å", "adsorbate F (which had bonds to 1 Ti) to surface Ir, 2.13 Å"], "energy_from_the_same_zero_eV": -0.79}, {"binding": "Its Ti is bonded to 1 O of the surface; 2 of its F are each bonded to 1 Ir of the surface. Within the slab 1 Ir–O bond opened.", "closest_bonds": ["adsorbate Ti (which had bonds to 4 F) to surface O (which had bonds to 3 Ir), 1.85 Å", "adsorbate F (which had bonds to 1 Ti) to surface Ir (which had 1 O among its neighbours), 2.10 Å"], "energy_from_the_same_zero_eV": -0.75}], "structure": {"about": "In Å, from the slab's nearest atom, with z along the outward normal.", "cell_ang": [[10.844, 0.0, 0.0], [-5.422, 9.391, 0.0], [0.0, 0.0, 25.0]], "adsorbate": ["Ti -0.92 1.14 0.99", "F -2.64 0.40 0.09", "F 0.42 2.16 1.56", "F -1.64 2.73 0.15", "F -1.47 0.42 2.50"], "nearest_atoms_of_the_slab": ["O 0.00 0.00 0.00", "Ir -2.75 0.30 -1.96", "Ir -1.41 2.68 -1.97", "Ir -0.01 0.27 -1.96", "Ir -4.11 2.70 -1.96", "Ir -2.77 4.96 -1.95", "O -5.47 1.85 -0.71", "O -2.78 -2.83 -0.70", "Ir -1.37 -2.08 -1.96", "Ir -5.48 0.23 -1.93", "Ir -0.04 4.97 -2.00", "Ir -4.18 -2.03 -1.92", "Ir 1.33 2.67 -2.01"]}}, "as_the_other_functionals_relaxed_it": {"rev-vdW-DF2": {"lattice_longer_by_percent": 0.6, "bond_from_its_Ti_to_O_ang": 1.78}, "vdW-DF2": {"lattice_longer_by_percent": 4.0, "bond_from_its_Ti_to_O_ang": 1.79}}, "orbital_levels_from_the_vacuum_eV": {"about": "An empty level within 1.2 eV of the vacuum is left out.", "r²SCAN+rVV10": {"free_adsorbate": {"highest_filled": -10.9, "lowest_empty": -3.96}}}, "notes_on_the_results": {"doubts": ["It counts as whole, but has 1 Ti–F bond stretched by over 18%, and so has gone part of the way to a reaction."]}, "runs_below": "They are those on the slab with its adsorbate, and any that ran out of memory. The references' had like inputs, and are left out with their warnings. The first steps were stopped after six on purpose, which the DFT code can call a failure.", "run_times": ["relaxations with a learned potential, and not DFT (73 atoms): 7 s on one shared H100.", "search for poses with the learned potential PET-MAD-S 1.6.0 and D3 (73 atoms): 864 s on 16 vCPUs (AMD EPYC).", "r²SCAN+rVV10 first steps from several poses in the DFT code, 3 runs (73 atoms): 434 to 1,431 s each on 8 vCPUs (AMD EPYC, Intel Xeon).", "r²SCAN+rVV10 relaxation, 5 runs (73 atoms): 192 to 340 s each on 8 vCPUs (AMD EPYC, Intel Xeon).", "r²SCAN+rVV10 forces at displaced structures, for vibrations, in the DFT code (73 atoms): 3,258 s on 8 vCPUs (Intel Xeon).", "r²SCAN+rVV10 single point (73 atoms): 2,373 s on 16 vCPUs (Intel Xeon).", "r²SCAN+rVV10 single point, 3 runs (73 atoms): 417 to 1,248 s each on 8 vCPUs (AMD EPYC, Intel Xeon).", "rev-vdW-DF2 relaxation (73 atoms): 921 s on 8 vCPUs (Intel Xeon).", "rev-vdW-DF2 single point (73 atoms): 227 s on 8 vCPUs (Intel Xeon).", "vdW-DF2 relaxation (73 atoms): 274 s on 8 vCPUs (AMD EPYC).", "vdW-DF2 single point (73 atoms): 136 s on 8 vCPUs (AMD EPYC)."]}